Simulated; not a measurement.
{"formula": "RbMnRuAs2", "space_group": "I-4m2", "property": "optical response and colour of a metal", "method": {"name": "r²SCAN", "program": "dft", "known_error": "In our tests on 21 metals, its reflectance near 633 nm missed the measured one by 4 percentage points in the median, but by 19 to 28 in copper, TiN and AuAl₂, and in an earlier test by 38 in VN."}, "notes": ["The spectrum is that of independent particles, without local fields or spin–orbit coupling. The free electrons' damping isn't calculated, but taken as 0.1 eV. The transitions between bands are smeared by 0.1 eV, and their lifetimes, which would smooth peaks and dips, are left out.", "A reflectance is a flat surface's at normal incidence, and the colour is that of its mirror reflection in daylight. They and ε are means over polarisations. The film is free-standing and has that mean ε, and the sunlight is AM1.5G. The sphere is far smaller than the wavelength, and a value for a range is a mean over photon energy. The dip is the lowest clear local minimum from 390 to 750 nm, and its place is only rough.", "These are the figures of the magnetic order that is given, and can change much with that order. The plasma energy and colour can be far off if the moments are false.", "The lowest plasmon is taken as the first energy at which ε₁ rises through zero with an ε₂ under 2, or under 5 if that zero is sharp. The strongest peak of energy loss can lie far higher. Over 8 eV ε₁ often grazes zero, so the plasmon can be many eV wide, and another zero could have counted. Its energy hasn't been tested against measurement.", "The remaining notes are on the crystal's structure and ground state.", "r²SCAN can give a metal moments that are too large, or that the real one lacks, and can choose the wrong order."], "caution": "The crystal's structure or ground state is in some doubt; see the notes after the results.", "structure": {"cell": {"a": 3.931, "c": 14.65}, "sites": [["Rb", "2a", 0, 0, 0], ["Mn", "2c", 0, 0.5, 0.25], ["Ru", "2d", 0, 0.5, 0.75], ["As", "4e", 0, 0, 0.3497]], "relaxed_in": "r²SCAN", "starting_structure": "a calculated one from the Open Quantum Materials Database"}, "values": {"unscreened_plasma_energy_of_free_electrons_eV": 2.97, "least_unscreened_plasma_energy_over_polarisations_eV": 1.35, "polarisation_of_plasmon_and_onset": "across c", "lowest_plasmon_eV": 10.93, "interband_onset_eV": null, "reflectance_percent": {"450 nm": 35, "550 nm": 32, "633 nm": 40, "650 nm": 40}, "permittivity_at_633_nm": {"ε1": 1.6, "ε2": 10}, "dip_in_reflectance": {"wavelength_nm": 520, "reflectance_percent": 32}, "interband_ε2": {"0.5 eV": 13, "0.75 eV": 8.7, "1 eV": 9.2, "1.25 eV": 10, "1.5 eV": 12, "2 eV": 9.4, "3 eV": 7.7, "5 eV": 6.1}, "colour_CIELAB": {"L*": 65, "a*": 6, "b*": 0, "C*": 6}, "sunlight_absorbed_by_an_opaque_piece_percent": 62, "daylight_through_a_10_nm_film_percent": 48, "width_of_hyperbolic_range_eV": 0.07, "absorption_of_a_small_sphere_in_water_um2_per_um3": {"400 to 700 nm": 16, "700 to 1350 nm": 6.5}, "mean_interband_ε2_from_800_to_2500_nm": 10}, "ground_state": {"method": "r²SCAN", "program": "dft", "energy_above_hull_meV_per_atom": 43, "magnetic_order": "ferromagnetic", "kind_of_order_is_decided_in_this_method": false}, "notes_on_the_results": {"notes": ["The free electrons' plasma energy is 2.97 eV (3.5 across c and 1.3 along c). The plasmon is given for light polarised across c, where the crystal conducts best. That polarisation's ε₁ first rises through zero at 0.88 eV, but with an ε₂ of 14 that is too damped to count as a plasmon. The lowest zero that is sharp, or has little loss, is the plasmon at 10.93 eV.", "Up to 8 eV, the mean ε₂ of the transitions between bands has local peaks of 13 at 1.6 eV, 9.4 at 2.7 eV and 6.4 at 5.2 eV. For light polarised across c, the ε₂ of the transitions between bands is already over 1 at 0.3 eV, the lowest energy that is looked at, so no onset is given. A clear window, in which it stays under 1 just above the plasmon, is looked for only where the plasmon lies under 5 eV.", "At 633 nm, by axis, ε is −0.81 + 14i across c and 6.4 + 3.2i along c. Depending on the polarisation, it reflects 49% across c and 22% along c, a contrast of 27 points.", "The absorption of a small sphere of it in water has no strong, clear peak between 0.5 and 5 eV, but rises to 64 μm² per μm³ by 5 eV. The sphere's plasmon needs ε₁ near −3.5 and a small ε₂.", "From 0.54 eV to 0.61 eV the crystal is hyperbolic: ε₁ is negative for one polarisation and positive for another, and in both larger in size than ε₂. The loss matters least at 0.57 eV, where ε is −22 + 21i across c and 5.8 + 5.1i along c. Its lower end is set by the positive ε₁, and just beyond it ε is 5.2 + 5.4i along c. Its upper end is set by the negative ε₁, and just beyond it ε is −17 + 17i across c.", "The remaining notes are on the crystal's structure and ground state.", "The magnetic order is undecided, since the lowest states are too close to rank with confidence."]}, "run_times": {"this_property": ["r²SCAN single point with independent-particle optics (5 atoms, 784 k-points, 392-point k-mesh for the optics, 81 bands, k·p interpolation between the k-points, spin-polarised): 2.1 min on 4 vCPUs (Intel Xeon)."]}}